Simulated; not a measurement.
{"film": "amorphous In–Ga–Zn oxide (In:Ga:Zn = 3:2:1)", "defect": "one H in an oxygen vacancy", "method": "Plane-wave PAW DFT in VASP 6.6.1, with the potentials In_d, Ga_d_GW, Zn, O and H, at 450 eV, in a periodic amorphous cell of about 72 metal atoms, made self-consistent at the one k-point (¼, ¼, ¼). Each run begins with a rough one in PBEsol, which in a charged cell gives a BRMIX warning, as it starts from neutral atoms. Every run is a single point at a structure that r²SCAN relaxed in our DFT code, in a cell that a learned potential had quenched. A defect's structure is a minimum from a search about one site. It needn't be the lowest there, nor its charge the stable one. The cell has one defect for about 100 O, and a uniform background cancels any charge. Its O are matched to the perfect film's by the least movement, which also names any vacant site, and a distance from the defect is from the nearest of that site and its H. r²SCAN and LAK are meta-GGAs, and HSE06 is a screened hybrid. A hyperfine coupling, as ESR or ENDOR sees it, is between the cell's one unpaired electron and a nucleus, with the atoms at rest, scalar relativity and no spin–orbit coupling. It has an isotropic (Fermi contact) part and a dipolar one, and its principal values include both. The core's polarisation is included for O, and left out for the metals. The nuclear g-factors are 5.586 for ¹H, −0.758 for ¹⁷O, 1.231 for ¹¹⁵In, 1.344 for ⁶⁹Ga and 0.350 for ⁶⁷Zn, from PySCF's table. An atom's spin is that within its own sphere, so the atoms' spins add up to less than one, and H's small sphere holds only about 37% of a neutral H atom's. The spread is the share of the atoms over which the spin lies, by the participation ratio of their spins' sizes. The pattern's standard deviation is that in field of all the ESR lines together, resolved splittings included, from the couplings of all the cell's In, Ga and H, taken as those isotopes, over all directions, at a g of 2 and in a much greater field. It isn't one line's width, and where one nucleus gives most of it, ESR may see separate lines. In, Ga and Zn count as bonded to O within 2.65, 2.35 and 2.5 Å, and to H within 2.45, 2.2 and 2.25, and H to O within 1.3.", "film's_making": "The film is modelled by 8 cubic, periodic and stoichiometric cells of 174 atoms, with no surface and no hydrogen of their own. A learned potential cooled each from a melt, at 10 K/ps from 1,900 to 700 K, at no pressure. r²SCAN relaxed the cells to zero pressure, though a cube keeps a shear stress of about 1 GPa, and aged them: it put a vacancy (neutral, and +2) or a proton at each O, or a hydride beside each metal atom, relaxed, undid that and relaxed again, and kept any form that was over 0.04 eV lower with no O–O or metal–metal bond. A wider search can still find lower ones. A sputtered or ALD film isn't made so, and its structure may differ.", "known_errors": "Such a form is almost never the stable one, and many sites have none. Of about 2,100, 99% lay over the mean of the two neighbouring charges in HSE06, and a neutral H atom by 1.7 to 3.2 eV. In eight small radicals in r²SCAN, each element's largest principal values were on average within 3% of those of PySCF with all electrons. In another, whose spin lies in a p orbital of O, r²SCAN's isotropic part there was 50% too large, and HSE06's 4%. At a Zn with spin in its d shell, the core's term that is left out can exceed the isotropic coupling. In six defects' cells in r²SCAN, four k-points moved the largest isotropic coupling by at most 3%, though in three the gap closed, so a larger cell, which wasn't tried, might not hold the electron so. LAK's and HSE06's values are at r²SCAN's structure, and would differ at their own. No second code has repeated a film.", "lab_check": "Against the largest principal values at ten nuclei, of interstitial Zn in ZnSe, H in CaF₂, muonium in MgO and the radicals ZnH, GaO and InO, HSE06's median miss was 5%, with eight within 30%, which passes our bars of 15% and three quarters. r²SCAN's was 5%, and LAK's 6%. But the only Ga and In among them, in GaO and InO, were 46 and 68% too small in HSE06, 30 and 44% in r²SCAN, and 10 and 12% in LAK. We found no measured coupling of a vacancy, or in a film.", "series": "Hyperfine couplings: single H atoms in oxygen vacancies in amorphous In–Ga–Zn oxide (In:Ga:Zn = 3:2:1)", "cell": {"name": "cell 1, site 157", "atoms_with_no_defect": "In36 Ga24 Zn12 O102", "side_Å": 13.07, "film's_density_g/cm³": 6.15}, "charge": "0", "hydrogen_is": "H on metal", "metals_about_the_vacant_site_in_the_perfect_film": "In2GaZn", "atoms_within_4_Å_of_the_defect_or_described_below,_by_their_numbers_in_this_cell,_xyz_in_Å": "the vacant site: 0.47 0.30 0.08; H 173: 0.00 0.00 0.00; Ga 48: -1.23 1.06 0.33; In 17: 0.31 -2.23 0.83; In 7: 1.35 2.40 0.84; Zn 70: 1.62 0.79 -2.10; O 85: -1.24 -0.48 -2.46; O 77: -1.68 -2.20 0.47; O 133: 2.73 1.77 -0.80; O 73: -1.59 0.99 2.18; O 137: -2.90 0.26 -0.02; O 153: -1.63 2.35 -1.02; O 151: 1.78 1.41 2.61; O 110: 2.19 -1.79 1.57; O 99: -0.16 -1.44 2.78; In 19: -2.56 -1.44 -1.26; O 118: 1.72 -1.02 -2.80; O 127: 0.27 1.85 -3.01; O 79: -0.09 -2.98 -1.83; Ga 47: 0.02 -1.67 -3.13; In 12: 1.73 -0.50 3.39; In 21: -1.89 1.43 -3.13; Zn 68: -0.16 3.54 -2.14; In 27: 3.61 5.39 0.92", "about_this_form": ["A wider search in r²SCAN has since found a lower form at this site and charge.", "In r²SCAN this form's highest filled level lies over the conduction edge or within 0.3 eV of it, so in a larger cell the band may take its electrons."], "electrons": "one more than O²⁻, OH⁻, H⁻ and H₂ need", "energy_over_the_mean_of_the_two_neighbouring_charges'_forms_in_HSE06_in_dft,_which_is_positive_if_this_form_is_never_the_stable_one_eV": 1.26, "spin's_spread": {"r²SCAN": 0.03, "LAK": 0.028, "HSE06": 0.026}, "atom_with_the_most_spin_in_its_sphere": {"r²SCAN": "In 7", "LAK": "In 7", "HSE06": "In 7"}, "nuclei,_which_are_any_H_and_the_atoms_with_the_most_spin_or_contact_density": [{"nucleus": "¹H of atom 173", "neighbours_(and_how_many_O_each_metal_has)": "Ga at 1.66 Å (3 O), In at 2.40 Å (4 O); nearest O at 2.79 and 2.80 Å", "spin_in_s,_p_and_d": {"r²SCAN": "0.033 0.000 0.000", "LAK": "0.031 0.000 0.000", "HSE06": "0.031 0.000 0.000"}, "isotropic_coupling_MHz": {"r²SCAN": 131, "LAK": 121, "HSE06": 119}, "principal_values_MHz": {"r²SCAN": [127, 128, 136], "LAK": [118, 119, 127], "HSE06": [116, 117, 126]}}, {"nucleus": "¹¹⁵In of atom 7", "neighbours": "O at 2.05, 2.07, 2.23 and 2.52 Å; nearest metal Ga at 2.96 Å", "from_the_defect_Å": 2.4, "in_the_perfect_film": "O at 2.00, 2.06, 2.09, 2.12 and 2.58 Å; nearest metal In at 3.15 Å", "moved_from_there_Å": 1.23, "spin_in_s,_p_and_d": {"r²SCAN": "0.162 0.100 0.001", "LAK": "0.173 0.108 -0.003", "HSE06": "0.188 0.100 0.004"}, "isotropic_coupling_MHz": {"r²SCAN": 5119, "LAK": 5305, "HSE06": 5352}, "principal_values_MHz": {"r²SCAN": [5019, 5022, 5315], "LAK": [5196, 5200, 5519], "HSE06": [5245, 5251, 5561]}}, {"nucleus": "¹⁷O of atom 151", "neighbours_(and_how_many_O_each_metal_has)": "In at 2.06 Å (6 O), In at 2.07 Å (4 O), In at 2.21 Å (6 O)", "from_the_defect_Å": 3.05, "in_the_perfect_film": "In at 2.00 Å (5 O), In at 2.05 Å (6 O), In at 2.16 Å (6 O)", "moved_from_there_Å": 0.33, "spin_in_s,_p_and_d": {"r²SCAN": "0.005 0.077 0.000", "LAK": "0.005 0.078 0.000", "HSE06": "0.006 0.077 0.000"}, "isotropic_coupling_MHz": {"r²SCAN": -45.8, "LAK": -48.2, "HSE06": -45.9}, "principal_values_MHz": {"r²SCAN": [-30.6, -31.0, -75.7], "LAK": [-33.8, -34.4, -76.5], "HSE06": [-30.5, -30.9, -76.1]}}, {"nucleus": "¹⁷O of atom 153", "neighbours_(and_how_many_O_each_metal_has)": "Ga at 1.92 Å (3 O), In at 2.16 Å (5 O), Zn at 2.19 Å (5 O), In at 2.32 Å (6 O)", "from_the_defect_Å": 3.04, "in_the_perfect_film": "Ga at 1.85 Å (4 O), Zn at 1.95 Å (4 O), In at 2.16 Å (5 O)", "moved_from_there_Å": 0.53, "spin_in_s,_p_and_d": {"r²SCAN": "0.004 0.038 0.000", "LAK": "0.005 0.042 0.000", "HSE06": "0.004 0.034 0.000"}, "isotropic_coupling_MHz": {"r²SCAN": -38.8, "LAK": -41.2, "HSE06": -37.5}, "principal_values_MHz": {"r²SCAN": [-30.9, -31.5, -54.1], "LAK": [-33.0, -33.5, -57.0], "HSE06": [-30.1, -30.6, -51.8]}}, {"nucleus": "⁶⁹Ga of atom 48", "neighbours": "O at 1.88, 1.88 and 1.92 Å; H at 1.66 Å; nearest metal In at 2.96 Å", "from_the_defect_Å": 1.66, "in_the_perfect_film": "O at 1.84, 1.85, 1.88 and 1.89 Å; nearest metal Ga at 3.03 Å", "moved_from_there_Å": 0.15, "spin_in_s,_p_and_d": {"r²SCAN": "-0.004 0.013 0.015", "LAK": "-0.006 0.010 0.015", "HSE06": "-0.003 0.016 0.015"}, "isotropic_coupling_MHz": {"r²SCAN": -76, "LAK": -112, "HSE06": -76}, "principal_values_MHz": {"r²SCAN": [-40, -91, -96], "LAK": [-73, -129, -134], "HSE06": [-39, -93, -97]}}, {"nucleus": "¹¹⁵In of atom 17", "neighbours": "O at 2.02, 2.06, 2.15 and 2.17 Å; H at 2.40 Å; nearest metal In at 3.20 Å", "from_the_defect_Å": 2.4, "in_the_perfect_film": "O at 2.03, 2.08, 2.12, 2.33 and 2.36 Å; nearest metal In at 3.28 Å", "moved_from_there_Å": 0.31, "spin_in_s,_p_and_d": {"r²SCAN": "0.002 0.005 0.003", "LAK": "0.002 0.005 0.003", "HSE06": "0.002 0.004 0.003"}, "isotropic_coupling_MHz": {"r²SCAN": 61.6, "LAK": 39.9, "HSE06": 44.3}, "principal_values_MHz": {"r²SCAN": [54.4, 55.7, 74.7], "LAK": [32.8, 33.9, 53.0], "HSE06": [37.5, 38.4, 57.1]}}, {"nucleus": "¹¹⁵In of atom 27", "neighbours": "O at 2.06, 2.10, 2.11, 2.14 and 2.24 Å; nearest metal Ga at 2.98 Å", "from_the_defect_Å": 6.04, "in_the_perfect_film": "O at 2.06, 2.08, 2.12, 2.13 and 2.30 Å; nearest metal Ga at 2.97 Å", "moved_from_there_Å": 0.11, "spin_in_s,_p_and_d": {"r²SCAN": "0.002 0.000 0.000", "LAK": "0.001 0.000 0.000", "HSE06": "0.002 0.000 0.000"}, "isotropic_coupling_MHz": {"r²SCAN": 51.1, "LAK": 37.1, "HSE06": 41.9}, "principal_values_MHz": {"r²SCAN": [50.3, 50.3, 52.6], "LAK": [36.3, 36.4, 38.7], "HSE06": [41.1, 41.1, 43.5]}}], "ESR_pattern's_standard_deviation_mT": {"whole": {"r²SCAN": 525.6, "LAK": 544.7, "HSE06": 549.5}, "without_the_nucleus_that_adds_most": {"r²SCAN": 12.2, "LAK": 9.5, "HSE06": 9.7}}, "run_times": ["r²SCAN single point with spin, and hyperfine couplings, in VASP (174 atoms): 2,703 s on 16 vCPUs (AMD EPYC).", "LAK single point with spin, and hyperfine couplings, in VASP (174 atoms): 2,596 s on 16 vCPUs (AMD EPYC).", "HSE06 single point with spin, and hyperfine couplings, in VASP (174 atoms): 2,990 s on 32 vCPUs (Intel Xeon)."]}